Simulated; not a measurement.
{"formula": "MgCdSi2P4", "space_group": "I-4", "property": "point defect", "of": {"defect": "In on Cd's site"}, "method": {"name": "DD-RSH-CAM supercell at one k-point, with the atoms held where r²SCAN left them after a search in PBEsol, and corrected for its size", "program": "VASP 6.6.1, with our DFT code for the band gap and the permittivities, and pydefect 0.10.1 for the correction", "known_error": "Seventeen donors' levels were 0.19 eV from measured ones on average, but the six deeper than 0.1 eV were 0.4 off and the worst 1.7."}, "notes": ["Charges from +1 to −1 were calculated, in a supercell of 48 atoms whose images lie 10.4 Å apart. There, at one mean-value k-point, away from Γ, VASP relaxed eight defect structures with PBEsol, and then, with r²SCAN, the best at each charge that the defect held. A relaxation stops, often at its first step in the second functional, once it is predicted to gain under 4 meV more in the first or 8 meV in the second, and that gain is counted. One that runs out of steps may have up to 50 meV left. The size correction (after Kumagai and Oba) uses a static permittivity of 10.9 to 11.1 by axis.", "Only the nearest neighbours are listed, so longer bonds may be left out.", "A shallow level's depth isn't the hybrid's own, since the model takes its mass and permittivity from the study in r²SCAN.", "The remaining notes are on the crystal's structure and ground state.", "The gap in r²SCAN is typically 20 to 30% too narrow, by our tests."], "structure": {"cell": {"a": 5.702, "c": 10.355}, "sites": [["Mg", "2a", 0, 0, 0], ["Cd", "2c", 0, 0.5, 0.25], ["Si", "2b", 0, 0, 0.5], ["Si", "2d", 0, 0.5, 0.75], ["P", "8g", 0.2056, 0.253, 0.6231]], "relaxed_in": "r²SCAN", "starting_structure": "a calculated one from the Open Quantum Materials Database"}, "values": {"host_band_gap_eV": 2.21, "stable_charges": [1, 0], "transition_levels": [{"charges": "+1/0", "above_valence_band_eV": 2.16, "below_conduction_band_eV": 0.04, "kind": "shallow donor"}]}, "ground_state": {"method": "r²SCAN", "program": "our DFT code", "energy_above_hull_meV_per_atom": 0, "magnetic_order": "none"}, "notes_on_the_results": {"notes": ["VASP then ran DD-RSH-CAM on two of the defect's structures and on the perfect cell, with the atoms held. Those are the states that were stable in r²SCAN or might become so, and the hybrid hasn't tested any other charge. The valence-band top is the perfect cell's highest level, moved by r²SCAN's step from its k-point to the true top, and the gap of 2.2 eV is DD-RSH-CAM's by our DFT code. DD-RSH-CAM's share of exact exchange falls from 100% at short range to 12% at long range, which is the inverse of the crystal's electronic permittivity, and is half way between at 0.4 Å.", "As the Fermi level rises through the gap, the defect's charge goes from +1 to 0. (+1/0) is shallow: no deeper state of its electron was found, and a hydrogen-like model with a calculated band mass of 0.4 free-electron masses binds it by roughly 0.044 eV. No negative state was found to be stable in the gap.", "Counting from the valence-band top, the study from r²SCAN's energies, in HSE06's gap of 2.1 eV, has (+1/0) shallow, about 0.044 eV from the conduction-band bottom by a hydrogen-like model.", "At a charge of +1, it has 4 P at 2.56 Å, where Cd had 4 P at 2.57 Å."]}, "run_times": {"this_property": ["Our DFT code, r²SCAN DFPT permittivity and Born charges with their ground state (8 atoms, 5×5×5 k-mesh, further k-points of its own for the field's response): 16 s on 16 vCPUs (AMD EPYC).", "Our DFT code, RPA@r²SCAN dielectric matrix at one q-point with its ground state (8 atoms, 4 k-points, 702 empty bands, 150 eV screening cutoff): 11 s on 16 vCPUs (AMD EPYC).", "Our DFT code, DD-RSH-CAM single point (8 atoms, 4×4×4 k-mesh): 31 s on 16 vCPUs (AMD EPYC).", "Our DFT code, DD-RSH-CAM's screened stand-in single point with band energies (8 atoms, 4×4×4 k-mesh, bands at 2 k-points): 39 s on 16 vCPUs (AMD EPYC).", "Our DFT code, r²SCAN single point (8 atoms, 4×4×4 k-mesh): 4 s on 4 vCPUs (AMD EPYC 9R05).", "Our DFT code, HSE06 single point with band energies (8 atoms, 4×4×4 k-mesh, bands at 2 k-points): 31 s on 16 vCPUs (AMD EPYC).", "Our DFT code, r²SCAN single point with band energies (8 atoms, 5×5×5 k-mesh, bands at 4 k-points): 8 s on 4 vCPUs (Intel Xeon 6975P-C).", "Our DFT code, r²SCAN DFPT Γ-point phonons, permittivity and Born charges with their ground state (8 atoms, 5×5×5 k-mesh, further k-points of its own for the field's response): 2.2 min on 4 vCPUs (Intel Xeon Platinum 8488C).", "pydefect, finite-size charge corrections, 9 runs: 2 to 3 s each on 4 vCPUs, summing to 21 s.", "Its runs, timed or not, include those on the perfect crystal, and the semilocal search for the defect's structures."]}}